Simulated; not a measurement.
{"material": "amorphous SiO₂/largely crystalline HfO₂ with an oxide layer of 75% Mo and 25% Dy", "family": "dipole layers between amorphous silica and largely crystalline hafnia", "design": {"dopant": "Mo", "codopant": "Dy", "share": 25}, "added_cations_1e14_per_cm2": {"Dy": 1.81, "Mo": 5.44}, "method": "Learned potentials made this structure. NEP89 quenched the two films, and PET-MAD relaxed them, and then, with every mass set to 25 u, melted the middle of the stack at 5000 K, held it at 3200 K for 4.5 ps, cooled it to 1400 K in 9 ps and then to 100 K, and relaxed it. r²SCAN in our DFT code at 500 eV (PAW, Γ point, dipole correction) then relaxed it for up to 12 steps, towards 0.12 eV/Å. Atoms tagged 0 stayed where the potentials put them, and those tagged 2 moved as one body. The undoped stacks' and crystalline oxides' values were calculated beforehand in our DFT code, with the same PAW files. A threshold shift is the vacuum step of a blank, which is the same stack with a layer of HfO₂, less this stack's. The learned potential is poor for open 4f shells, so it melted Y in place of Dy, and only the DFT relaxation tells the two apart. There Dy is trivalent, with its 4f electrons held in the core, so their levels are left out of the gap.", "check_against_measurements": "This method missed its check: for six elements, differences between mean shifts were 0.32 V off, where 0.25 was allowed and predicting no change gives 0.44. That supports a large change's direction, and not its size. The other quantities are unchecked. Measured with Dy alone, in other stacks: about −0.25 V from a 1 nm cap, of which an unknown share reached the interface (Van Elshocht et al., Journal of Vacuum Science and Technology B 27, 209, 2009). No measured shift was compared for Mo.", "limits": "There is no silicon channel, gate metal or fixed charge, and the layer was put at the interface by hand. The potentials have no explicit long-range electrostatics. PET-MAD's energies favour large dipoles more than r²SCAN's do, so it probably exaggerates differences between layers. The slab's free faces can set its gap. The melt's height is fixed by an assumed volume for each oxide, which the added thickness mostly repeats.", "note": "This is one small glass. Its step scatters from glass to glass by 0.6 to 1.2 V, depending on the layer, so only the mean of many is a prediction. A state's shares are as our DFT code divides it among the atoms, and another division would give other shares.", "caution": "Some of these results are doubtful; see the notes after them.", "zero_of_the_shifts": "The blank only adds HfO₂ to HfO₂, which should shift nothing, yet its vacuum step lies 0.26 ± 0.05 V from that of the stack with no layer, for an unknown cause. So the zero of these shifts is unsure by about that much, and those from the blank were mostly more negative than the measured ones. This layer's mean shift is negative from the blank and positive from the stack with no layer, so the calculation doesn't show which way it moves a threshold.", "threshold_shift_of_all_cells_V": {"mean": -0.153, "standard_error": 0.077, "cells": 123, "mean_from_the_stack_with_no_layer": 0.105}, "r2SCAN": {"vacuum_step_hafnia_less_silica_eV": -1.424, "slab_gap_eV": 1.849, "highest_filled_state_shares": {"Si": 0.0, "O": 0.95, "Hf": 0.05, "Dy": 0.0, "Mo": 0.0}, "lowest_empty_state_shares": {"Si": 0.01, "O": 0.37, "Hf": 0.0, "Dy": 0.0, "Mo": 0.61}, "threshold_shift_V": -0.203, "largest_force_left_eV_per_angstrom": 0.096, "dopants": {"Dy": {"effective_coordination_number": 5.29, "oxygen_bond_angstrom": 2.242, "share_of_its_oxygens_on_Si": 0.3, "share_of_its_oxygens_on_Hf": 0.3}, "Mo": {"effective_coordination_number": 4.04, "oxygen_bond_angstrom": 1.795, "share_of_its_oxygens_on_Si": 0.17, "share_of_its_oxygens_on_Hf": 0.26}}, "Si_O_Si_bridges": 45, "oxygens_on_one_Si": 6, "O_O_bonds": 0}, "structure_from_the_learned_potentials": {"cell_angstrom": [10.5, 10.5, 31.0], "elements": "Si Si O O Si O O Si O Si Si Si O O O O Si Si O O O O Si O O O O O Si O Si O O O O O Si O Si O Si O O O O O O O O O Si O Si Si Si Si O Si O O O O O Si Si O O O O O O Si O O O O O O Hf O O O O O Hf O O Hf O Hf O O Hf O O O Hf Hf O Hf Hf O O Hf O O O O Hf Hf O Hf Hf Hf O O O O Hf O O O O O O O Hf O Hf Hf O O Hf O O O O Hf Hf Hf O Hf O O Dy Mo O O O O Mo O O O O Mo Dy O O Mo O O O O O Mo Mo O O O O O O", "tags": "10011110111001011101001010100101101010011100011111101000111000010011101011221221211222222111112112122221121222212121111222111111212221212121112211111111111111111111111111111", "positions_angstrom": [[6.778, 6.115, 11.977], [10.06, 7.42, 6.535], [2.42, 7.739, 7.673], [3.573, 8.043, 9.999], [0.683, 0.752, 13.821], [0.805, 3.506, 9.739], [6.84, 6.098, 10.337], [6.4, 3.985, 7.081], [5.625, 10.257, 10.797], [2.915, 1.861, 12.092], [7.988, 2.497, 11.588], [7.18, 6.887, 6.228], [9.618, 8.591, 7.587], [4.158, 0.97, 12.623], [2.889, 2.609, 8.597], [0.694, 9.658, 10.255], [10.262, 4.169, 10.754], [7.625, 4.782, 9.767], [6.654, 5.325, 6.138], [0.324, 5.292, 11.804], [2.307, 5.9, 5.878], [6.117, 7.909, 5.498], [4.214, 4.736, 11.669], [0.992, 3.598, 7.071], [4.39, 4.42, 10.097], [8.722, 7.001, 5.669], [9.768, 7.829, 11.761], [6.251, 1.048, 8.645], [8.091, 9.01, 7.951], [5.635, 5.036, 12.423], [3.432, 8.661, 8.523], [2.386, 1.136, 10.716], [1.66, 1.796, 13.095], [0.709, 1.144, 8.519], [7.153, 3.56, 10.706], [4.889, 4.062, 7.651], [9.778, 6.354, 12.465], [2.571, 5.163, 8.352], [4.986, 8.916, 6.123], [1.766, 8.023, 11.985], [1.66, 0.257, 9.537], [0.278, 10.022, 12.855], [0.806, 8.001, 5.631], [0.138, 6.085, 7.296], [6.625, 2.439, 6.5], [6.254, 10.106, 13.389], [7.927, 1.094, 10.774], [8.281, 5.693, 12.451], [9.551, 2.969, 11.574], [9.213, 5.028, 9.874], [3.282, 7.733, 11.56], [2.778, 10.134, 8.516], [0.48, 8.922, 11.69], [1.266, 2.675, 8.406], [3.678, 4.028, 8.717], [6.469, 0.862, 7.02], [3.463, 6.162, 11.861], [5.035, 10.16, 12.287], [7.356, 2.33, 13.016], [7.447, 4.266, 8.28], [7.717, 10.283, 6.964], [4.834, 8.659, 7.729], [3.55, 8.438, 5.436], [6.884, 0.239, 9.917], [1.484, 5.181, 7.126], [7.299, 7.582, 7.714], [3.392, 3.42, 12.16], [7.763, 9.461, 9.448], [9.876, 1.439, 14.448], [5.354, 0.035, 6.095], [4.144, 8.816, 12.407], [2.321, 7.546, 6.058], [7.914, 9.565, 19.862], [5.36, 6.156, 19.506], [3.678, 4.296, 25.513], [6.123, 7.79, 25.56], [1.76, 7.713, 18.081], [6.443, 6.038, 23.748], [7.56, 0.79, 24.028], [5.337, 2.435, 19.779], [3.722, 6.035, 23.552], [2.575, 0.822, 21.863], [2.572, 7.755, 21.868], [8.977, 9.538, 23.551], [7.561, 4.289, 24.034], [8.931, 7.79, 25.509], [3.677, 0.791, 25.503], [2.312, 7.787, 24.03], [6.118, 0.785, 25.553], [1.277, 4.276, 20.293], [7.858, 0.734, 21.89], [6.51, 7.583, 12.616], [9.291, 9.521, 21.417], [0.103, 2.598, 19.87], [8.925, 0.792, 25.505], [9.973, 8.652, 16.635], [1.33, 7.78, 20.172], [10.225, 6.038, 25.137], [10.384, 0.763, 21.61], [2.312, 4.289, 24.034], [4.976, 9.536, 25.132], [6.442, 2.54, 23.746], [1.197, 9.538, 23.75], [6.642, 4.204, 20.272], [10.367, 4.293, 21.745], [6.122, 4.285, 25.564], [0.075, 9.475, 19.793], [8.97, 2.543, 23.552], [4.974, 6.036, 25.14], [2.308, 0.79, 24.033], [3.721, 2.546, 23.554], [9.243, 6.03, 21.408], [7.563, 7.788, 24.034], [3.907, 2.514, 21.403], [1.193, 6.037, 23.743], [2.57, 2.575, 19.932], [10.071, 6.498, 14.068], [7.838, 7.831, 21.851], [9.27, 2.519, 21.432], [8.929, 4.296, 25.51], [3.725, 9.536, 23.548], [1.192, 2.538, 23.743], [5.128, 8.182, 15.097], [5.082, 7.684, 21.618], [2.566, 4.269, 21.913], [7.859, 4.28, 21.913], [1.314, 0.783, 20.114], [7.757, 5.981, 19.976], [10.224, 9.537, 25.139], [3.904, 6.027, 21.418], [0.873, 7.786, 25.56], [0.868, 0.79, 25.561], [4.974, 2.538, 25.139], [5.082, 0.826, 21.721], [0.872, 4.286, 25.56], [7.815, 2.525, 20.027], [3.681, 7.789, 25.502], [3.948, 9.54, 21.439], [10.223, 2.539, 25.137], [6.565, 7.855, 20.252], [5.411, 9.542, 19.998], [6.539, 0.763, 20.309], [6.448, 9.537, 23.74], [8.971, 6.04, 23.551], [8.232, 9.635, 17.632], [6.598, 8.417, 14.362], [9.127, 1.023, 16.907], [8.784, 4.136, 14.954], [7.63, 6.963, 14.889], [6.534, 0.755, 18.126], [5.694, 2.339, 17.628], [4.068, 2.111, 17.292], [10.365, 7.767, 21.659], [5.082, 4.321, 21.516], [6.43, 2.484, 16.038], [0.409, 1.324, 16.547], [7.747, 1.277, 14.728], [7.882, 5.693, 16.986], [5.05, 6.092, 16.577], [6.22, 6.087, 17.758], [1.393, 0.332, 15.257], [2.579, 9.552, 20.006], [1.912, 7.863, 15.285], [6.769, 7.846, 18.066], [2.591, 5.953, 19.955], [9.001, 5.715, 15.453], [0.88, 7.556, 16.575], [6.249, 4.137, 18.166], [0.738, 2.975, 16.524], [0.111, 5.99, 19.858], [0.049, 5.849, 16.511], [1.208, 0.721, 18.005], [7.509, 9.59, 15.489]]}, "structure_after_r2SCAN": {"cell_angstrom": [10.5, 10.5, 31.0], "elements": "Si Si O O Si O O Si O Si Si Si O O O O Si Si O O O O Si O O O O O Si O Si O O O O O Si O Si O Si O O O O O O O O O Si O Si Si Si Si O Si O O O O O Si Si O O O O O O Si O O O O O O Hf O O O O O Hf O O Hf O Hf O O Hf O O O Hf Hf O Hf Hf O O Hf O O O O Hf Hf O Hf Hf Hf O O O O Hf O O O O O O O Hf O Hf Hf O O Hf O O O O Hf Hf Hf O Hf O O Dy Mo O O O O Mo O O O O Mo Dy O O Mo O O O O O Mo Mo O O O O O O", "tags": "10011110111001011101001010100101101010011100011111101000111000010011101011221221211222222111112112122221121222212121111222111111212221212121112211111111111111111111111111111", "positions_angstrom": [[6.738, 5.994, 12.001], [10.06, 7.42, 6.535], [2.42, 7.739, 7.673], [3.589, 8.017, 9.985], [0.66, 0.613, 13.914], [0.798, 3.488, 9.754], [6.792, 6.01, 10.366], [6.4, 3.985, 7.081], [5.685, 10.294, 10.885], [2.871, 1.773, 12.157], [8.015, 2.408, 11.612], [7.18, 6.887, 6.228], [9.618, 8.591, 7.587], [4.125, 0.885, 12.678], [2.889, 2.609, 8.597], [0.685, 9.615, 10.266], [10.256, 4.127, 10.792], [7.611, 4.714, 9.792], [6.654, 5.325, 6.138], [0.306, 5.242, 11.857], [2.307, 5.9, 5.878], [6.117, 7.909, 5.498], [4.178, 4.647, 11.694], [0.992, 3.598, 7.071], [4.369, 4.345, 10.122], [8.722, 7.001, 5.669], [9.764, 7.755, 11.818], [6.251, 1.048, 8.645], [8.091, 9.01, 7.951], [5.604, 4.907, 12.454], [3.432, 8.661, 8.523], [2.345, 1.097, 10.755], [1.647, 1.67, 13.204], [0.709, 1.144, 8.519], [7.169, 3.487, 10.743], [4.889, 4.062, 7.651], [9.736, 6.279, 12.523], [2.571, 5.163, 8.352], [4.986, 8.916, 6.123], [1.777, 7.954, 11.958], [1.639, 0.235, 9.546], [0.296, 9.916, 12.89], [0.806, 8.001, 5.631], [0.138, 6.085, 7.296], [6.625, 2.439, 6.5], [6.194, 9.943, 13.521], [8.018, 1.068, 10.699], [8.247, 5.605, 12.464], [9.561, 2.934, 11.638], [9.195, 4.975, 9.914], [3.293, 7.677, 11.536], [2.778, 10.134, 8.516], [0.48, 8.847, 11.695], [1.266, 2.675, 8.406], [3.678, 4.028, 8.717], [6.469, 0.862, 7.02], [3.484, 6.107, 11.847], [5.046, 10.099, 12.349], [7.366, 2.106, 13.016], [7.447, 4.266, 8.28], [7.717, 10.283, 6.964], [4.834, 8.659, 7.729], [3.55, 8.438, 5.436], [6.896, 0.237, 9.919], [1.484, 5.181, 7.126], [7.299, 7.582, 7.714], [3.33, 3.345, 12.19], [7.727, 9.43, 9.445], [9.816, 1.22, 14.542], [5.354, 0.035, 6.095], [4.165, 8.743, 12.388], [2.321, 7.546, 6.058], [7.914, 9.112, 20.056], [5.364, 5.698, 19.67], [3.681, 3.811, 25.759], [6.126, 7.305, 25.807], [1.666, 7.222, 18.315], [6.446, 5.553, 23.995], [7.563, 0.305, 24.275], [5.34, 1.994, 20.006], [3.725, 5.55, 23.799], [2.57, 0.338, 22.091], [2.571, 7.29, 22.112], [8.98, 9.053, 23.798], [7.563, 3.804, 24.281], [8.934, 7.306, 25.756], [3.68, 0.306, 25.75], [2.314, 7.302, 24.276], [6.121, 0.301, 25.8], [1.265, 3.801, 20.54], [7.849, 0.248, 22.125], [6.476, 7.446, 12.684], [9.275, 9.052, 21.649], [0.092, 2.122, 20.125], [8.928, 0.307, 25.751], [9.902, 8.299, 16.882], [1.314, 7.303, 20.426], [10.228, 5.553, 25.384], [10.38, 0.29, 21.848], [2.314, 3.804, 24.281], [4.979, 9.051, 25.378], [6.445, 2.055, 23.992], [1.2, 9.054, 23.997], [6.645, 3.731, 20.5], [10.361, 3.821, 21.992], [6.125, 3.8, 25.81], [0.086, 9.003, 20.058], [8.973, 2.058, 23.798], [4.977, 5.552, 25.386], [2.311, 0.305, 24.279], [3.724, 2.061, 23.8], [9.232, 5.558, 21.647], [7.566, 7.303, 24.28], [3.899, 2.047, 21.638], [1.195, 5.553, 23.99], [2.567, 2.093, 20.167], [9.955, 6.379, 14.144], [7.83, 7.364, 22.073], [9.264, 2.043, 21.678], [8.932, 3.811, 25.756], [3.727, 9.051, 23.794], [1.194, 2.054, 23.989], [5.005, 7.879, 15.15], [5.089, 7.19, 21.832], [2.562, 3.783, 22.153], [7.85, 3.806, 22.143], [1.297, 0.304, 20.341], [7.758, 5.511, 20.193], [10.227, 9.053, 25.386], [3.893, 5.553, 21.678], [0.876, 7.301, 25.806], [0.87, 0.305, 25.808], [4.976, 2.054, 25.385], [5.078, 0.364, 21.953], [0.875, 3.801, 25.807], [7.816, 2.049, 20.262], [3.684, 7.304, 25.749], [3.936, 9.068, 21.674], [10.225, 2.054, 25.383], [6.567, 7.39, 20.471], [5.408, 9.07, 20.246], [6.526, 0.299, 20.546], [6.45, 9.052, 23.987], [8.974, 5.555, 23.798], [8.108, 9.28, 17.78], [6.49, 8.166, 14.461], [9.049, 0.618, 16.996], [8.703, 3.943, 14.885], [7.497, 6.684, 14.995], [6.483, 0.315, 18.352], [5.71, 1.925, 17.832], [4.071, 1.791, 17.522], [10.357, 7.292, 21.908], [5.079, 3.865, 21.736], [6.419, 2.023, 16.223], [0.331, 0.948, 16.726], [7.682, 0.989, 14.739], [7.884, 5.307, 17.072], [5.068, 5.682, 16.783], [6.246, 5.66, 17.958], [1.35, 0.133, 15.346], [2.583, 9.076, 20.227], [1.874, 7.639, 15.562], [6.773, 7.411, 18.258], [2.588, 5.482, 20.208], [8.926, 5.476, 15.499], [0.813, 7.212, 16.789], [6.323, 3.691, 18.364], [0.594, 2.606, 16.781], [0.095, 5.516, 20.11], [0.007, 5.523, 16.513], [1.088, 0.299, 18.19], [7.401, 9.299, 15.611]]}, "notes_on_the_results": {"known_limit": "Where our DFT code holds a lanthanide's 4f shell in the core, it uses pslibrary's PAW files with an added f projector. That projector was set by agreement with VASP, so a repeat in VASP isn't wholly independent. "}, "run_times": ["melt and quench of 2 cells with the learned potential PET-MAD, 64 runs (173 atoms): 3,286 to 8,444 s each on 4 vCPUs (AMD EPYC, Intel Xeon).", "r²SCAN relaxation in our DFT code, 126 runs (173 atoms): 131 to 970 s each on 16 vCPUs (AMD EPYC, Intel Xeon).", "HSE06 single point in our DFT code, 4 runs (173 atoms): 811 to 1,374 s each on 16 vCPUs (AMD EPYC, Intel Xeon)."]}